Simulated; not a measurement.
{"series": "Exchange of H in SiH2Me2 with a co-reactant, in the gas", "what_changes": "the co-reactant", "about": "These values are gathered from the members' own records, and the series may have further members that aren't given here. A pair of members is compared in the methods that have both. The methods disagree on it if two put it in opposite orders, each by more than any stated margin, and it's otherwise too close to tell if one is within that margin. Signs are counted likewise. A percentage is null where the mean size is within the margin. Agreement between methods doesn't show that they're right.", "quantities": [{"quantity": "the reaction's enthalpy at 298 K, in kJ/mol", "methods_and_checks": ["Single points, in Gaussian bases, on PBE0-D3(BJ) structures, with shared vibrational and spin–orbit terms. CCSD(T) is in a triple-zeta basis, with MP2's correction to quadruple zeta. A member may never have been made. The check that follows covers only the members that are marked as within it. On 30 measured exchange enthalpies (nearly all the mean, per ligand, of replacing all of a centre's halides, methyls or hydrides with HF or water), ωB97M-V is off by a mean of 5 kJ/mol (11%), and passes the marks that were set beforehand."], "members": [{"member": "HF, which leaves F on the centre and gives H–H", "note": "It's within the check.", "ωB97M-V": -134.1, "PBE0-D3(BJ)": -123.6, "r²SCAN-D4": -139.5, "ωB97M(2)": -132.3, "CCSD(T)": -133.5}, {"member": "NH3, which leaves NH2 on the centre and gives H–H", "note": "It's within the check.", "ωB97M-V": -43.4, "PBE0-D3(BJ)": -38.0, "r²SCAN-D4": -45.2, "ωB97M(2)": -42.1, "CCSD(T)": -43.6}, {"member": "H2O, which leaves OH on the centre and gives H–H", "note": "It's within the check.", "ωB97M-V": -86.9, "PBE0-D3(BJ)": -78.7, "r²SCAN-D4": -91.0, "ωB97M(2)": -85.8, "CCSD(T)": -87.2}], "agreement": {"margin": 4.0, "all methods": {"on_each_member's_sign": {"agree": 3, "disagree": 0}, "on_each_pair's_order": {"agree": 3, "disagree": 0}}, "PBE0-D3(BJ) against ωB97M-V": {"on_each_member's_sign": {"agree": 3, "disagree": 0}, "on_each_pair's_order": {"agree": 3, "disagree": 0}, "mean_difference": 8.03, "mean_absolute_difference_as_percent_of_the_mean_size": 9.1, "mean_absolute_difference_in_changes_between_members_as_percent_of_their_mean_size": 5.6}, "r²SCAN-D4 against ωB97M-V": {"on_each_member's_sign": {"agree": 3, "disagree": 0}, "on_each_pair's_order": {"agree": 3, "disagree": 0}, "mean_difference": -3.77, "mean_absolute_difference_as_percent_of_the_mean_size": 4.3, "mean_absolute_difference_in_changes_between_members_as_percent_of_their_mean_size": 4.0}, "ωB97M(2) against ωB97M-V": {"on_each_member's_sign": {"agree": 3, "disagree": 0}, "on_each_pair's_order": {"agree": 3, "disagree": 0}, "mean_difference": 1.4, "mean_absolute_difference_as_percent_of_the_mean_size": 1.6, "mean_absolute_difference_in_changes_between_members_as_percent_of_their_mean_size": 0.8}, "CCSD(T) against ωB97M-V": {"on_each_member's_sign": {"agree": 3, "disagree": 0}, "on_each_pair's_order": {"agree": 3, "disagree": 0}, "mean_difference": 0.0333, "mean_absolute_difference_as_percent_of_the_mean_size": 0.4, "mean_absolute_difference_in_changes_between_members_as_percent_of_their_mean_size": 1.0}}}, {"quantity": "the saddle point's enthalpy over the separate reactants at 298 K, in kJ/mol", "methods_and_checks": ["Single points, in Gaussian bases, on PBE0-D3(BJ) structures, with shared vibrational and spin–orbit terms. CCSD(T) is in a triple-zeta basis, with MP2's correction to quadruple zeta. A member may never have been made. The check that follows covers only the members that are marked as within it. A check on 9 measured activation energies (of β-hydride elimination from alkyls of B, Al and Ga, and of the decay of SiH4, Si2H6 and GeH4) missed its marks, as only 5 gave a saddle in PBE0. With ωB97M-V added for such saddles, 9 of the same cases give one, and ωB97M-V is off by a mean of 10 kJ/mol (6.3%), and most on Si2H6, whose saddle lies under its products. Its changes between like molecules are 83% off, and too few are clear for a verdict. Any complex of the two reactants isn't calculated here. Where a Lewis acid meets a base such as NH3 or H2O, the barrier from their complex can be higher by 100 kJ/mol or more."], "members": [{"member": "HF, which leaves F on the centre and gives H–H", "ωB97M-V": 112.2, "PBE0-D3(BJ)": 108.0, "r²SCAN-D4": 95.6, "ωB97M(2)": 119.8, "CCSD(T)": 126.1}, {"member": "NH3, which leaves NH2 on the centre and gives H–H", "ωB97M-V": 166.3, "PBE0-D3(BJ)": 152.6, "r²SCAN-D4": 152.3, "ωB97M(2)": 173.4, "CCSD(T)": 175.5}, {"member": "H2O, which leaves OH on the centre and gives H–H", "ωB97M-V": 146.3, "PBE0-D3(BJ)": 138.4, "r²SCAN-D4": 132.8, "ωB97M(2)": 153.7, "CCSD(T)": 156.8}], "agreement": {"margin": 4.0, "all methods": {"on_each_member's_sign": {"agree": 3, "disagree": 0}, "on_each_pair's_order": {"agree": 3, "disagree": 0}}, "PBE0-D3(BJ) against ωB97M-V": {"on_each_member's_sign": {"agree": 3, "disagree": 0}, "on_each_pair's_order": {"agree": 3, "disagree": 0}, "mean_difference": -8.6, "mean_absolute_difference_as_percent_of_the_mean_size": 6.1, "mean_absolute_difference_in_changes_between_members_as_percent_of_their_mean_size": 17.6}, "r²SCAN-D4 against ωB97M-V": {"on_each_member's_sign": {"agree": 3, "disagree": 0}, "on_each_pair's_order": {"agree": 3, "disagree": 0}, "mean_difference": -14.7, "mean_absolute_difference_as_percent_of_the_mean_size": 10.4, "mean_absolute_difference_in_changes_between_members_as_percent_of_their_mean_size": 5.7}, "ωB97M(2) against ωB97M-V": {"on_each_member's_sign": {"agree": 3, "disagree": 0}, "on_each_pair's_order": {"agree": 3, "disagree": 0}, "mean_difference": 7.37, "mean_absolute_difference_as_percent_of_the_mean_size": 5.2, "mean_absolute_difference_in_changes_between_members_as_percent_of_their_mean_size": 0.9}, "CCSD(T) against ωB97M-V": {"on_each_member's_sign": {"agree": 3, "disagree": 0}, "on_each_pair's_order": {"agree": 3, "disagree": 0}, "mean_difference": 11.2, "mean_absolute_difference_as_percent_of_the_mean_size": 7.9, "mean_absolute_difference_in_changes_between_members_as_percent_of_their_mean_size": 8.7}}}]}